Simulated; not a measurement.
{"formula": "Sc8AgGa2", "space_group": "C2/m", "property": "Bader charges", "method": {"name": "r²SCAN, with Bader's analysis of the density", "program": "our DFT code", "known_error": "In our tests on over 100 crystals, our DFT code's and VASP's mean charges of an element differed by 0.01 e in the median, and by about 0.3 e at most, in perchlorates, where our DFT code's match a calculation with all the electrons."}, "notes": ["Sites are numbered by element in the order of the structure's list, and are given only where an element's atoms differ by 0.05 e or more.", "A Bader charge is not an oxidation state: in a salt it's usually smaller, and in an alloy it also counts how the atoms share the space.", "Our own script averages the atoms' charges, and gives any maximum of the density on a bond between two like atoms of a non-metal or metalloid to those atoms.", "Electrons between the atoms, as in an electride, count as an atom's unless the density has a maximum there."], "caution": "The crystal's structure or ground state is in some doubt; see the notes after the results.", "structure": {"cell": {"a": 17.139, "b": 4.605, "c": 6.367, "beta": 104.51}, "sites": [["Sc", "4i", 0.0933, 0, 0.4708], ["Sc", "4i", 0.1618, 0, 0.971], ["Sc", "4i", 0.2938, 0, 0.688], ["Sc", "4i", 0.4746, 0, 0.2344], ["Ag", "2a", 0, 0, 0], ["Ga", "4i", 0.3141, 0, 0.2664]], "relaxed_in": "r²SCAN", "starting_structure": "a calculated one from the Alexandria database"}, "values": {"mean_charges_e": {"Sc": 1.07, "Ag": -2.72, "Ga": -2.77}, "charges_of_unlike_sites_e": {"Sc1": 1.03, "Sc2": 1.19, "Sc3": 1.09, "Sc4": 0.98}, "mean_basin_volumes_Å3": {"Sc": 16.1, "Ag": 39.0, "Ga": 36.3}, "electrons_outside_the_atoms_per_formula_unit": 0.32}, "ground_state": {"method": "r²SCAN", "program": "our DFT code", "energy_above_hull_meV_per_atom": 80, "magnetic_order": "antiferromagnetic"}, "notes_on_the_results": {"notes": ["The density has maxima away from the nuclei, whose 0.32 electrons per formula unit belong to no atom.", "The remaining notes are on the crystal's structure and ground state.", "DFT often gives a metal weak moments that the real one lacks, so this one's may not be real."]}, "run_times": {"this_property": ["Our DFT code, r²SCAN single point with Bader charges (22 atoms, 192 k-points, spin-polarised): 3.0 min on 16 vCPUs (AMD EPYC)."]}}